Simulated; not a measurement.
{"formula": "In(NH3)3Cl3", "space_group": "P-1", "property": "orbital make-up of the electronic states", "method": {"name": "r²SCAN+rVV10, with Löwdin's projections of the states", "program": "our DFT code", "known_error": "In our tests on 61 crystals, our DFT code and VASP agreed within 0.05 eV on a centre and 1 point on a share nine times in ten, but another choice of orbitals often changes a share by 10 to 60% of itself, and typically moves a centre by 0.1 eV, or by 0.3 for an early metal's d and 0.7 for a metal's p."}, "notes": ["Our DFT code projects the states on free atoms' orbitals, made orthogonal by Löwdin's method, and our own script averages over energy, so counts and shares are approximate.", "A shell's centre is the mean energy of the middle 80% of its filled states, over all its element's atoms, and its marks are the means around their 10% and 90% points. Its count includes its share of the bonds, so a formally empty shell has one too.", "What a shell has below the lowest energy that is counted, as in the 2s bands of N, O and F, is left out, so its count can be short.", "Energies are from the valence-band top, and states are counted down to −12 eV, or −17 for In 5s. A shell may have gaps between its marks, so its centre is a mean and needn't be a level. Weight in a distant band can pull a mark far out, and the centre too.", "The shares of the highest filled and the lowest empty state are means over any states that are degenerate with them. Those within 0.3 eV can differ, since a flatter band nearby can outweigh that state.", "The rest of the states lies in shells that aren't named, such as most elements' outer s, or in no orbital, as between the atoms.", "These states are calculated without spin–orbit coupling, which would split In 5p.", "The remaining notes are on the crystal's structure and ground state.", "In a crystal of molecules, the gap in r²SCAN+rVV10 was typically 35 to 45% narrower than by G₀W₀ in our tests."], "structure": {"cell": {"a": 5.766, "b": 6.765, "c": 9.569, "alpha": 86.48, "beta": 86.17, "gamma": 86}, "sites": [["In", "1a", 0, 0, 0], ["In", "1h", 0.5, 0.5, 0.5], ["N", "2i", 0.1872, 0.9929, 0.7837], ["N", "2i", 0.1898, 0.7101, 0.0686], ["N", "2i", 0.2553, 0.3029, 0.4177], ["H", "2i", 0.0855, 0.066, 0.7113], ["H", "2i", 0.0827, 0.6288, 0.1351], ["H", "2i", 0.0879, 0.3237, 0.4585], ["H", "2i", 0.2517, 0.3161, 0.3107], ["H", "2i", 0.219, 0.8499, 0.7553], ["H", "2i", 0.3361, 0.7284, 0.1189], ["H", "2i", 0.3053, 0.1575, 0.4413], ["H", "2i", 0.2405, 0.6252, -0.0139], ["H", "2i", 0.3424, 0.0567, 0.7789], ["Cl", "2i", 0.2622, 0.8077, 0.4122], ["Cl", "2i", 0.2601, 0.4974, 0.7327], ["Cl", "2i", 0.305, 0.2015, 0.0866]], "relaxed_in": "r²SCAN+rVV10", "starting_structure": "a measured one from the Crystallography Open Database"}, "values": {"filled_shells": {"In 5s": {"electrons_per_atom": 0.7, "centre_eV": -5.45, "lower_mark_eV": -13.1, "upper_mark_eV": -4.6}, "In 5p": {"electrons_per_atom": 0.9, "centre_eV": -2.43, "lower_mark_eV": -3.9, "upper_mark_eV": -1.4}, "N 2p": {"electrons_per_atom": 4.3, "centre_eV": -4.89, "lower_mark_eV": -6.3, "upper_mark_eV": -1.1}, "H 1s": {"electrons_per_atom": 0.4, "centre_eV": -6.03, "lower_mark_eV": -6.3, "upper_mark_eV": -4.5}, "Cl 3p": {"electrons_per_atom": 5.6, "centre_eV": -0.85, "lower_mark_eV": -2.3, "upper_mark_eV": -0.2}}, "shares_within_0.3_eV_of_the_valence_band_top_percent": {"Cl 3p": 90, "N 2p": 8, "the rest": 1}, "shares_within_0.3_eV_of_the_conduction_band_bottom_percent": {"In 5s": 40, "H 1s": 18, "Cl 3p": 11, "N 2p": 6, "In 5p": 1, "the rest": 24}, "shares_of_the_highest_filled_state_percent": {"Cl 3p": 94, "N 2p": 5, "the rest": 1}, "shares_of_the_lowest_empty_state_percent": {"In 5s": 37, "H 1s": 23, "Cl 3p": 8, "N 2p": 4, "the rest": 28}}, "ground_state": {"method": "r²SCAN+rVV10", "program": "our DFT code", "energy_above_hull_meV_per_atom": 0, "magnetic_order": "none"}, "run_times": {"this_property": ["Our DFT code, r²SCAN+rVV10 single point with density of states (32 atoms, 60 k-points, 540-point k-mesh for the density of states): 69 s on 16 vCPUs (AMD EPYC)."]}}